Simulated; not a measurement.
{"molecule": "FeH(CO)4", "what": "The cross section and rate for the ionisation of tetracarbonylhydridoiron by electrons, with its polarisability, in the gas", "formula": "C4HFeO4", "ligands": {"CO": "carbonyl"}, "about": "Each species is calculated as one molecule in vacuum, in its lowest form found. Molecules are chosen to fill series, and some have never been made.", "series": ["The ions of MH(CO)4, in the gas", "The ions of Fe(CO)4X, in the gas", "The ions of FeHₙ(CO)4, in the gas", "The ions of FeH(CO)ₙ, in the gas"], "method": {"structure": "The lowest form found of the neutral, a doublet, from starts that the learned potential OrbMol-v2 proposed. It was relaxed in ωB97X-D3(BJ), in PySCF.", "cross_section": "The binary-encounter-Bethe (BEB) model of Kim and Rudd (Phys. Rev. A 50, 3954), a formula with no fitted constant, on the binding and kinetic energies of Hartree–Fock orbitals from PySCF 2.15.1. Those are in def2-TZVP. The level with the largest share (47%) of the orbital that ωB97X-D3(BJ)'s ion lacks is moved to ωB97M-V's vertical ionisation energy, as is any that lies above that, and the others keep Hartree–Fock's energies, which are often too deep. The rates depend strongly on those levels, so they're rougher than the peak. It's the total over all the ions that a collision gives, but leaves out excitation followed by autoionisation. Orbitals of like energies are listed together. Atoms beyond Ne have that basis uncontracted, and SBKJC core potentials, after Huo and Kim (Chem. Phys. Lett. 319, 576). Ionisation from those cores is left out.", "on_G₀W₀'s_levels": "The same sum, on ωB97X-D3(BJ)'s orbitals in that basis, with their binding energies from PySCF's G₀W₀ (density-fitted, by analytic continuation), and with no level moved. Each estimates a band of the photoelectron spectrum, without spin–orbit coupling, though beyond about 20 eV a real band often breaks up into satellites. Levels that DFT puts deeper than 40 eV only keep DFT's energies, and are marked so. A level's make-up is Löwdin's, in the free atoms' orbitals. Each spin has levels of its own, which only roughly stand for the ion's multiplets.", "dipole_and_polarisability": "ωB97M-V without its VV10 term, in PySCF, with all electrons in x2c-TZVPPall and diffuse functions. The polarisability is the electronic part alone, from the dipole in small static fields."}, "checks_against_measurements": ["On 1 measured peak cross section of a transition metal's compound, BEB on Hartree–Fock's levels is off by 0.30 Å² (2.0%), but that is too few to judge. BEB on G₀W₀'s levels is off by 9.7%.", "The rates, and the cross sections away from the peak, aren't checked.", "On 23 measured first photoelectron bands of transition metals' compounds (mostly closed shells), G₀W₀ is off by a mean of 0.25 eV (2.6%) and at most 0.7 eV, which passes the limit of 5% that was set beforehand. Their deeper levels aren't checked.", "On 16 measured polarisabilities (of hydrides, halides, three metallocenes and OsO4), ωB97M-V is off by a mean of 0.31 Å³ (3.6%), which passes the limit of 6% that was set beforehand, as do its trends. It had no case like this one, so this counts as unchecked."], "doubts": ["Some of these results are doubtful; see the notes after them."], "vertical_ionisation_energy_eV": {"ωB97M-V": 8.06, "PBE0-D3(BJ)": 8.39, "r²SCAN-D4": 8.61, "B2GP-PLYP-D3(BJ)": 9.16}, "Hartree–Fock_orbitals_[binding_eV,kinetic_eV,electrons]": [[9.1, 101.9, 1], [10.6, 74.7, 1, "moved to the ionisation energy"], [10.8, 62.8, 1], [11.2, 140.2, 1], [11.7, 92.4, 1], [11.8, 123.2, 1], [13.3, 151.9, 1], [13.9, 167.8, 1], [14.5, 156.9, 1], [17.0, 55.1, 2], [17.2, 60.1, 3], [17.5, 54.2, 5], [17.9, 56.8, 6], [18.0, 51.9, 3], [18.1, 64.1, 1], [18.4, 82.3, 1], [18.5, 52.5, 1], [19.7, 53.8, 2], [22.1, 71.1, 6], [23.0, 58.2, 2], [41.5, 77.9, 8], [71.4, 103.0, 2], [72.5, 103.2, 1], [76.5, 104.6, 3], [112.6, 56.2, 1], [116.6, 56.6, 1], [309.8, 436.2, 8], [562.4, 794.4, 8]], "BEB_cross_section_Å²": {"10 eV": 0.149, "12 eV": 0.409, "15 eV": 0.977, "20 eV": 2.46, "30 eV": 6.51, "50 eV": 10.8, "70 eV": 12.5, "100 eV": 13.2, "200 eV": 11.8, "500 eV": 7.67, "1000 eV": 4.86}, "its_peak": {"eV": 104, "Å²": 13.2}, "BEB_rate_coefficient_for_Maxwellian_electrons_m³_per_s": {"kT = 2 eV": {"value": 2.2e-16, "with_the_methods'_highest_and_lowest_ionisation_energies": [1.6e-16, 2.2e-16]}, "kT = 3 eV": {"value": 1.6e-15, "with_the_methods'_highest_and_lowest_ionisation_energies": [1.3e-15, 1.6e-15]}, "kT = 5 eV": {"value": 1.1e-14, "with_the_methods'_highest_and_lowest_ionisation_energies": [9.7e-15, 1.1e-14]}, "kT = 10 eV": {"value": 6.5e-14, "with_the_methods'_highest_and_lowest_ionisation_energies": [6.2e-14, 6.5e-14]}}, "on_G₀W₀'s_levels": {"G₀W₀_levels_[binding_eV,kinetic_eV,electrons,make-up]": [[8.1, 117.8, 1, "48% Fe 3d"], [8.8, 140.8, 2, "74% Fe 3d"], [9.0, 144.4, 1, "78% Fe 3d"], [9.2, 144.7, 2, "74% Fe 3d"], [9.6, 151.0, 1, "79% Fe 3d"], [10.8, 56.8, 1, "51% H 1s, 24% Fe 3d"], [10.9, 66.6, 1, "46% H 1s, 29% Fe 3d"], [14.8, 60.5, 3, "34% C 2s, 26% C 2p"], [15.1, 71.2, 2, "29% C 2s, 24% Fe 3d"], [15.2, 76.2, 1, "27% Fe 3d, 25% C 2s"], [16.1, 55.3, 8, "67% O 2p, 28% C 2p"], [16.4, 53.2, 8, "60% O 2p, 33% C 2p"], [17.1, 57.4, 2, "48% O 2p"], [19.2, 71.8, 6, "54% O 2p"], [19.8, 53.8, 2, "30% C 2s, 24% O 2p"], [35.2, 79.1, 8, "57% O 2s"], [63.3, 103.3, 3, "99% Fe 3p", "DFT's"], [64.4, 103.8, 3, "99% Fe 3p", "DFT's"], [99.2, 56.1, 2, "95% Fe 3s", "DFT's"], [283.3, 435.4, 8, "99% C 1s", "DFT's"], [525.6, 793.7, 8, "100% O 1s", "DFT's"]], "BEB_cross_section_Å²": {"10 eV": 0.219, "12 eV": 0.71, "15 eV": 1.49, "20 eV": 4.02, "30 eV": 8.93, "50 eV": 13.7, "70 eV": 15.5, "100 eV": 16.1, "200 eV": 14.1, "500 eV": 9.1, "1000 eV": 5.74}, "its_peak": {"eV": 98, "Å²": 16.1}, "BEB_rate_coefficient_for_Maxwellian_electrons_m³_per_s": {"kT = 2 eV": 3.5e-16, "kT = 3 eV": 2.5e-15, "kT = 5 eV": 1.6e-14, "kT = 10 eV": 9e-14}, "agreement": "Its first level, at 8.14 eV, is 1% above ωB97M-V's vertical ionisation energy. Its peak is 22% above that on Hartree–Fock's levels, and its rate at kT = 3 eV is 58% above theirs."}, "in_ωB97M-V": {"dipole_moment_D": 0.61, "mean_polarisability_Å³": 13.5}, "atoms_in_ωB97X-D3(BJ)_Å": "Fe 0.000 0.000 0.000; H 1.356 0.441 -0.543; C -0.773 0.383 -1.621; O -1.204 0.634 -2.642; C -1.496 -0.577 0.878; O -2.433 -0.933 1.412; C 0.101 1.692 0.671; O 0.217 2.760 1.034; C 0.742 -1.612 -0.417; O 1.253 -2.577 -0.725", "notes_on_the_results": {"doubts": ["ωB97M-V lies 0.33 eV outside the other functionals' range for the vertical ionisation energy, so the main value is unsure. In smaller compounds of transition metals where it did so, CCSD(T) usually lay towards the others."]}, "run_times": ["ωB97X-D3(BJ) relaxations of a neutral species, with its vibrations, and its single points in four functionals and with spin–orbit coupling, and its ions at that structure, its Hartree–Fock orbitals and its dipole in small fields, in PySCF (10 atoms): 2,187 s on 8 vCPUs (AMD EPYC).", "ωB97X-D3(BJ) single points of a neutral and its cation, with the neutral's Hartree–Fock orbitals and G0W0 levels, in PySCF (10 atoms): 254 s on 8 vCPUs (AMD EPYC)."]}